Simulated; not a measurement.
{"formula": "K2PbSnBr6", "space_group": "R3", "property": "refractive index and optical absorption", "method": {"name": "r²SCAN with spin–orbit coupling, by independent particles, with the shift that would give HSE06's gap without the coupling, and without excitons, local fields or phonons", "program": "dft", "known_error": "In our tests it missed 15 measured gaps of compounds of Tl, Pb or Bi by 0.4 eV on average, mostly too low, and eight refractive indices were 4% too high."}, "notes": ["Each transition is smeared by 0.1 eV, which limits how well an onset is placed.", "If this is a halide perovskite, its gap with the coupling is far too narrow: in our tests by 0.5 eV with germanium, and in static cubic cells by 1.1 to 2.1 with tin and 1.5 with lead.", "The remaining notes are on the crystal's structure and ground state.", "Without spin–orbit coupling, the gap in r²SCAN+rVV10 of a halide of Tl or Pb is typically about 10% too narrow.", "With spin–orbit coupling a gap in r²SCAN+rVV10 is usually too narrow, so it needn't be nearer the real one than the gap without."], "caution": "Some of these results are doubtful; see the notes after them.", "values": {"refractive_index_at_long_wavelengths": 2.1, "electronic_permittivity": 4.43, "refractive_index_at_589_nm": 2.37, "refractive_index_at_589_nm_by_polarisation": {"across c": 2.38, "along c": 2.34}, "birefringence_at_long_wavelengths": 0.027, "birefringence_at_589_nm": 0.045, "abbe_number": null, "onset_of_direct_absorption_at_1_per_μm_eV": 1.93, "onset_above_band_gap_eV": 0.07, "onset_of_direct_absorption_at_10_per_μm_eV": 2.69, "direct_absorption_at_589_nm_per_μm": 2.2, "efficiency_of_an_ideal_solar_cell_0.5_μm_thick_by_direct_absorption_percent": 22.4}, "structure": {"cell": {"a": 8.012, "c": 19.781}, "sites": [["K", "3a", 0, 0, 0], ["K", "3a", 0, 0, 0.4992], ["Pb", "3a", 0, 0, 0.2146], ["Sn", "3a", 0, 0, 0.7137], ["Br", "9b", 0.065, 0.3518, 0.7884], ["Br", "9b", 0.069, 0.7107, 0.29]], "relaxed_in": "r²SCAN+rVV10", "starting_structure": "a calculated one from the Alexandria database"}, "ground_state": {"method": "r²SCAN+rVV10", "program": "dft", "energy_above_hull_meV_per_atom": 41, "magnetic_order": "none"}, "notes_on_the_results": {"notes": ["Every transition is moved up by 0.31 eV, which without the coupling would make the least direct gap 2.63 eV, as in HSE06. The coupling narrows r²SCAN's least direct gap by 0.75 eV, to 1.57 eV, which the shift makes 1.88 eV. It narrows r²SCAN's band gap by 0.77 eV, and the same change turns the 2.63 eV in HSE06 into 1.86 eV.", "Some polarisation reaches 1 per μm at 1.92 eV, and at 2.01 eV all of them do, a spread of 0.09 eV. By axis, it is first reached at 1.92 eV across c and 2.01 eV along c.", "Up to 9 eV, the mean ε₂, smoothed by 0.1 eV, has peaks of 3.2 at 3.2 eV, 3.7 at 3.9 eV and 4.7 at 4.7 eV.", "Light of 589 nm lies above the direct gap, so the index there is the real part of a complex one, which we haven't tested and which can change fast with the wavelength. The mean index rises by 0.1894 from 656 to 486 nm, for an Abbe number of 7.2, which doesn't count, since the crystal absorbs at or near those wavelengths.", "Sunlight (AM1.5G) offers 18.0 mA/cm² above the band gap of 1.86 eV, of which a film 500 nm thick on a mirror, with no reflection at its front, absorbs 15.7. With only the radiative loss of a perfect absorber with that gap, a film's efficiency would be 22.4%.", "Without the coupling, by the same functional and shift, absorption would reach 1 per μm at 2.63 eV, which is at its band gap of 2.63 eV; the spread between polarisations would be 0.11 eV; the index at 589 nm would be 2.22; a film's efficiency would be 9.6%."]}, "run_times": {"this_property": ["r²SCAN single point, 2 runs (10 atoms): 9 s (3×3×3 k-mesh) and 23 s (5×5×5 k-mesh) on 4 vCPUs (Intel Xeon).", "r²SCAN single point with band energies, 4 runs (10 atoms, 3×3×3 k-mesh): from 11 s (bands at 3 k-points) to 29 s (bands at 43 k-points) on 4 vCPUs (Intel Xeon), summing to 68 s.", "HSE06 single point with band energies (10 atoms, 3×3×3 k-mesh, bands at 1 k-point): 17 s on 16 vCPUs (Intel Xeon).", "r²SCAN+SOC single point with band energies (10 atoms, 3×3×3 k-mesh, with a search for the band edges over many further k-points): 17 s on 16 vCPUs (Intel Xeon).", "r²SCAN+SOC single point with independent-particle optics (10 atoms, 4×4×4 k-mesh, 12×12×12 k-mesh for the optics, 214 bands): 7.8 min on 16 vCPUs (Intel Xeon).", "r²SCAN single point with independent-particle optics (10 atoms, 4×4×4 k-mesh, 12×12×12 k-mesh for the optics, 107 bands): 93 s on 16 vCPUs (Intel Xeon).", "r²SCAN single point with independent-particle optics (10 atoms, 4×4×4 k-mesh, 107 bands, k·p interpolation between the k-points): 82 s on 4 vCPUs (Intel Xeon).", "Together these used 2.9 vCPU-hours."]}}